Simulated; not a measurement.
{"film": "amorphous In₂O₃", "defect": "one or two trapped holes", "series": "Trapped holes in amorphous In₂O₃, from site to site", "method": "Plane-wave PAW DFT in our DFT code, at the one k-point (¼, ¼, ¼) and at the film's own fixed lattice. r²SCAN found the structures, with the middle of a smooth cutoff at 330 eV in the searches and then at 540 eV. HSE06, DD-PBE0 and HISS are single points at those structures, at 510 eV. DD-PBE0 has 1/ε∞ = 0.243 of exact exchange, by the film's calculated ε∞, and HISS is a double range-separated hybrid. An even number of electrons was relaxed without spin, and then tested for a lower magnetic state in r²SCAN, but not in the hybrids. \"HSE06, relaxed\" is no single point, but has each structure converged again in HSE06. At each charge DFT relaxed starting structures about the site. Where a first round of those gave a form of the wanted sort, with an even number of electrons, a learned potential proposed more. The lowest form of that sort was taken, which needn't be the lowest in the cell. Where hops were searched, it then settled, step by step, into any lower minimum that it reaches with its charge kept, either over less than 0.2 eV or, if that minimum is no hop away, by a way no higher than its lowest hop. The film wasn't annealed about it. No atom comes or goes, and charge 0 is the perfect film. At +2 two O are bonded, as a peroxide. The first starts lay within about 3.5 Å of the chosen O, and were followed wherever they relaxed to. At +1 one hole is trapped, within 4.2 Å of the chosen O, and may lie on other atoms. A single hole counts as trapped if two atoms have at least 0.45 of its spin in r²SCAN, by Hirshfeld's moments. r²SCAN tends to spread a hole, and to distort the film too little about it. It may find none where a hybrid would, and the hybrids' single points may bind one too weakly. That, or a missed form, would make the correlation energy U too low. So a hole was also relaxed in HSE06 directly, with the metals pushed back from one O near the defect, and the spin set there. It began from r²SCAN's lowest minimum, or from the form with no hole, and r²SCAN's starts may include its result. In \"HSE06, relaxed\", levels and comparisons between sites take the lower of the two forms, unless that hole went over 4.2 Å away. Where it's over 0.1 eV the lower, those comparisons leave out the other methods' values that involve this charge, as a film's means always do. They leave out those values in every method where HSE06's hole didn't stay at the defect, and r²SCAN's lies over 0.2 eV above one that spread or went elsewhere. A formation energy has the Fermi level at the same method's conduction edge and has Kumagai and Oba's correction for a charge's images. A level (q/q′) is the Fermi level at which those charges' lowest forms tie. Unless they say otherwise, levels are counted from the same method's conduction edge in the perfect cell, with its atoms at rest, so a positive one is in the band. The valence edge is that cell's highest filled level, and a level under it means that the holes would rather be in the band. Two charges' forms may lie at different places, and what is calculated from both then includes the energy of that move. The edges are from a 2×2×2 mesh through Γ. Electrons that spread over more than a quarter of the atoms are the band's, and give no value. Atoms' charges and spins, lengths and harmonic wavenumbers are r²SCAN's, the last with all but the defect's own atoms held. A free energy adds the ideal gases, those atoms' modes and an O₂'s spin states, less the chosen O's three modes for each O of the film that those atoms include or replace, and no other change in the film's vibrations or edges. To see whether the glass itself had relaxed, each of r²SCAN's forms was undone and relaxed, which can miss a gain. A form one hop away wasn't, and may include one. It's the end of a hop that was recorded, and others may end lower. In, Ga and Zn count as bonded to O, F or N within 2.65, 2.35 and 2.5 Å, and to Cl within 0.35 more. Two anions are bonded within 2.1 Å, or 2.3 with Cl. A metal's count of O leaves out an added O₂. Its bond to O is broken or made if it passes that length by 0.15 Å on both sides. Coordinates are in Å from the middle of the defect's anions, or from the O that has most of a lone hole, as are a form's distances to the chosen site and to other forms. The film's change leaves out any atom that is added or taken out, with its bonds.", "film's_making": "The film is modelled by 7 cubic, periodic and stoichiometric cells of 180 atoms, with no surface and no hydrogen of their own. A learned potential cooled each from a melt, at 30 K/ps from 1,900 to 700 K, at no pressure. Most compositions were cooled more slowly, but those like this one then tend to crystallise. 5 more of this film's cells were dropped for beginning to crystallise. r²SCAN relaxed the cells to zero pressure, though a cube keeps a shear stress of about 1 GPa, and aged them: it put a vacancy (neutral, and +2) or a proton at each O, or a hydride beside each metal atom, relaxed, undid that and relaxed again, and kept any form that was over 0.04 eV lower with no O–O or metal–metal bond. A wider search can still find lower ones. A sputtered or ALD film isn't made so, and its structure may differ.", "known_errors": "At 30 sites of ten such defects in three compositions, r²SCAN's search was repeated with up to twice the starts and other random shakes. Of their 55 forms, 51 kept their energy within 0.05 eV. The other four differed by 0.3 to 0.5 eV (20 to 35% of r²SCAN's mean gap), two each way, so a search can miss a lower form. In cells four times as large, relaxed again in r²SCAN at the lower cutoff and with no new search, 55 formation energies moved by 0.13 eV, and 39 levels by 0.12 (root mean squares; both about 9% of that gap). Those of charged added O, of two holes and of two trapped electrons moved by up to 0.5. One lone hole spread further there. At the same structures, 16 r²SCAN levels differed in VASP by 0.04 eV, and 47 formation energies by 0.08 (root mean squares; 3 and 6% of that gap). From each method's conduction edge, 27 two-electron levels of added O, and of N, F or Cl in an O's place, lay on average 0.60 eV higher in r²SCAN than in the RPA with G₀W₀'s edge, and 0.42 higher in HSE06 (20 and 14% of G₀W₀'s gap). DD-PBE0's and HISS's differed from the RPA's by 2 and 4% of it (root mean squares).", "lab_check": "No energy or level of this defect in an amorphous film was compared with a measurement, so those and their trends with composition are unchecked. We found no sound measured energy of a peroxide of In, Ga or Zn. In crystals, the enthalpies of making Li₂O₂, SrO₂ and BaO₂ from their metals' oxides and O₂ were compared with measured ones, at 298 K and with r²SCAN's harmonic modes. HSE06's were too high by 0.29 eV for each added O (a root mean square; 49% of their size), which misses our bar of 0.2 eV, DD-PBE0's by 49%, HISS's by 41% and r²SCAN's by 27%. HSE06's changes between metals were off by 17% of the measured changes, within our bar of 50%. In crystalline β-Ga₂O₃ a spin resonance is put down to a hole that traps itself on one O, though that is disputed. r²SCAN's search found none there, which is a miss. HSE06's direct relaxation was added after that, and so doesn't count, but traps one, with its level 0.14 eV (3% of the gap) over the valence edge. HSE06's gap of amorphous InGaZnO₄ is 21% under measured ones, and DD-PBE0's and HISS's are 8 to 9% over.", "cell": {"atoms": "In72 O108", "side_Å": 13.44, "film's_density_g/cm³": 6.77}, "site": "cell 4, site 133, an O that was chosen for having the largest share of its cell's highest filled level in r²SCAN", "that_O_in_the_perfect_film": {"its_metals_(and_how_many_O_each_has)": "In at 2.06 Å (5 O), In at 2.15 Å (6 O), In at 2.17 Å (5 O)", "Bader_charge_e": -1.26, "electron's_potential_energy_over_the_mean_at_O_eV": 0.94, "atoms_within_3.5_Å_of_it_xyz": "O 0.00 0.00 0.00; In -1.12 -1.32 1.12; In 1.18 -1.34 -1.21; In -1.68 1.27 -0.52; O -2.73 -0.40 0.11; O 0.31 -0.17 -2.79; O 0.23 -2.87 0.08; O 2.83 -0.87 0.08; O -1.06 2.00 1.95; O -0.64 3.04 -0.62; O -0.83 -0.94 3.21; O 2.31 2.47 0.78; In 0.45 3.26 1.18"}, "cell's_gap_eV": {"r²SCAN": 0.99, "HSE06": 1.93, "DD-PBE0": 2.55, "HISS": 2.83, "HSE06, relaxed": 2.04}, "calculated_static_permittivity_in_the_correction": 15.9, "charges": [{"charge": "+2", "starting_structures": "45", "it_is": "a peroxide ion", "bonds": ["O–O at 1.505 Å"], "its_anions": [{"atom": "O", "its_metals_(and_how_many_O_each_has)": "In at 2.22 Å (6 O), In at 2.26 Å (6 O), In at 2.29 Å (6 O)", "Bader_charge_e": -0.74}, {"atom": "O", "its_metals_(and_how_many_O_each_has)": "In at 2.19 Å (5 O), In at 2.22 Å (6 O)", "Bader_charge_e": -0.68}], "from_the_chosen_site_Å": 2.3, "film's_change": {"furthest_move": "O by 1.68 Å", "move_over_0.5_Å": "1 O and 1 In", "bonds_broken": "2 In–O", "bonds_made": "2 In–O"}, "atoms_within_3.5_Å_xyz": "O 0.10 -0.70 -0.25; O -0.10 0.70 0.25; In 1.11 0.84 -1.61; In -1.77 -1.69 -0.91; In -1.93 1.27 1.30; In 0.83 -2.26 1.22; O -2.74 -0.60 0.66; O 1.93 -0.69 2.08; O 2.61 1.48 -0.25; O -1.94 -0.35 -2.55; O -0.63 -1.67 2.77; O 1.38 -0.95 -2.89; O -1.05 -3.26 0.46", "its_own_atoms'_wavenumbers_cm⁻¹": [860, 445, 390, 330, 223, 179], "formation_energy_eV": {"r²SCAN": 1.63, "HSE06": 1.81, "DD-PBE0": 2.37, "HISS": 2.67, "HSE06, relaxed": 1.86}, "of_which_the_images'_correction_in_r²SCAN_eV": 0.35}, {"charge": "+1", "starting_structures": "11", "atoms_with_at_least_0.1_of_the_hole's_spin": [{"atom": "O", "its_metals_(and_how_many_O_each_has)": "In at 2.19 Å (5 O), In at 2.30 Å (6 O), In at 2.30 Å (6 O)", "Bader_charge_e": -0.87, "spin": 0.68}, {"atom": "O", "its_metals_(and_how_many_O_each_has)": "In at 2.13 Å (6 O), In at 2.14 Å (6 O), In at 2.15 Å (5 O)", "Bader_charge_e": -1.17, "spin": 0.21, "from_the_first_Å": 2.51}], "from_the_chosen_site_Å": 0.15, "film's_change": {"furthest_move": "O by 0.20 Å"}, "atoms_within_3.5_Å_xyz": "O 0.00 0.00 0.00; In -1.18 -1.40 1.20; In 1.24 -1.58 -1.13; In -1.84 1.33 -0.40; O 0.22 -0.26 -2.48; O -2.72 -0.42 0.20; O 0.14 -2.90 0.20; O 2.79 -0.97 0.17; O -1.11 1.89 2.04; O -0.69 3.01 -0.49; O 2.25 2.38 0.90; O 1.53 0.14 3.07; In 0.41 3.20 1.32", "formation_energy_eV": {"r²SCAN": 0.93, "HSE06": 1.22, "DD-PBE0": 1.5, "HISS": 1.65, "HSE06, relaxed": 1.24}, "of_which_the_images'_correction_in_r²SCAN_eV": 0.09, "the_hole_as_it_relaxed_in_HSE06_directly,_with_that_method's_lengths_and_spins": {"atoms_with_at_least_0.1_of_the_hole's_spin": [{"atom": "O", "its_metals_(and_how_many_O_each_has)": "In at 2.18 Å (5 O), In at 2.35 Å (6 O), In at 2.40 Å (6 O)", "spin": 0.85}], "from_the_chosen_site_Å": 0.09, "from_the_other_charges'_forms_Å": {"+2": 2.4}, "film's_change": {"furthest_move": "In by 0.26 Å"}, "formation_energy_eV": {"HSE06, relaxed": 1.24}}}], "between_the_charges'_forms_in_r²SCAN_Å": {"+2 and +1": 2.4}, "levels_from_the_conduction_edge_eV": {"(+2/0)": {"r²SCAN": -0.82, "HSE06": -0.91, "DD-PBE0": -1.18, "HISS": -1.34, "HSE06, relaxed": -0.93}, "(+2/+1)": {"r²SCAN": -0.7, "HSE06": -0.59, "DD-PBE0": -0.87, "HISS": -1.02, "HSE06, relaxed": -0.62}, "(+1/0)": {"r²SCAN": -0.93, "HSE06": -1.22, "DD-PBE0": -1.5, "HISS": -1.65, "HSE06, relaxed": -1.24}}, "those_levels_over_the_valence_edge_eV": {"(+2/0)": {"r²SCAN": 0.18, "HSE06": 1.02, "DD-PBE0": 1.36, "HISS": 1.5, "HSE06, relaxed": 1.11}, "(+2/+1)": {"r²SCAN": 0.29, "HSE06": 1.34, "DD-PBE0": 1.68, "HISS": 1.82, "HSE06, relaxed": 1.42}, "(+1/0)": {"r²SCAN": 0.06, "HSE06": 0.7, "DD-PBE0": 1.05, "HISS": 1.18, "HSE06, relaxed": 0.8}}, "correlation_energy_U,_the_second_electron's_level_less_the_first's_eV": {"r²SCAN": -0.24, "HSE06": -0.64, "DD-PBE0": -0.63, "HISS": -0.63, "HSE06, relaxed": -0.61}, "note_on_the_runs": "A run of rough relaxations has up to four, with the time of all and the steps of the longest.", "run_times": ["rough r²SCAN relaxations of a search, in our DFT code, 31 runs (180 atoms): 100 to 3,093 s each on 4 vCPUs (AMD EPYC, Intel Xeon).", "relaxations with a learned potential, and not DFT (180 atoms): 6 s on one shared H100.", "r²SCAN relaxation and single point, in our DFT code, 2 runs (180 atoms): 323 to 913 s each on 8 vCPUs (AMD EPYC, Intel Xeon).", "single points in HSE06, DD-PBE0, HISS, with the search for lower states, in our DFT code, 2 runs (180 atoms): 1,176 to 5,271 s each on 16 vCPUs (AMD EPYC, Intel Xeon).", "HSE06 relaxation and single point, in our DFT code, 3 runs (180 atoms): 582 to 4,360 s each on 16 vCPUs (AMD EPYC, Intel Xeon).", "r²SCAN force constants by finite differences, in our DFT code, 2 runs (180 atoms): 395 to 630 s each on 8 vCPUs (AMD EPYC, Intel Xeon).", "r²SCAN relaxation and single point, in our DFT code (180 atoms): 17 s on one H200.", "rough r²SCAN relaxations of a search, in our DFT code (180 atoms): 16 s on one H200.", "single points in HSE06, DD-PBE0, HISS, with the search for lower states, in our DFT code (180 atoms): 40 s on one H200.", "HSE06 relaxation and single point, in our DFT code (180 atoms): 30 s on one H200.", "single points in r²SCAN, HSE06, DD-PBE0, HISS, with the search for lower states, in our DFT code (180 atoms): 139 s on one H200.", "single points in HSE06, with the search for lower states, in our DFT code (180 atoms): 42 s on one H200."]}